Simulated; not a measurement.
{"film": "amorphous In–Ga–Zn oxide (In:Ga:Zn = 3:1:2)", "defect": "one N in place of an O", "series": "N atoms in place of O in amorphous In–Ga–Zn oxide (In:Ga:Zn = 3:1:2), from site to site", "method": "Plane-wave PAW DFT in our DFT code, at the one k-point (¼, ¼, ¼) and at the film's own fixed lattice. r²SCAN found the structures, with the middle of a smooth cutoff at 330 eV in the searches and then at 540 eV. HSE06, DD-PBE0 and HISS are single points at those structures, at 510 eV. DD-PBE0 has 1/ε∞ = 0.26 of exact exchange, by the film's calculated ε∞, and HISS is a double range-separated hybrid. An even number of electrons was relaxed without spin, and then tested for a lower magnetic state in r²SCAN, but not in the hybrids. \"HSE06, relaxed\" is no single point, but has each structure converged again in HSE06. At each charge DFT relaxed starting structures about the site. Where a first round of those gave a form of the wanted sort, with an even number of electrons, a learned potential proposed more. The lowest form of that sort was taken, which needn't be the lowest in the cell. Where hops were searched, it then settled, step by step, into any lower minimum that it reaches with its charge kept, either over less than 0.2 eV or, if that minimum is no hop away, by a way no higher than its lowest hop. The film wasn't annealed about it. At −1 it's the ion N³⁻ at the chosen O's site, or within 2.5 Å of it. At 0 that N has one hole, and at +1 it's bonded to a neighbouring O, wherever the two then lie. A lone N with two holes, or one that is bonded to several O, wasn't searched. A single hole counts as trapped if two atoms have at least 0.45 of its spin in r²SCAN, by Hirshfeld's moments. r²SCAN tends to spread a hole, and to distort the film too little about it. It may find none where a hybrid would, and the hybrids' single points may bind one too weakly. That, or a missed form, would make the correlation energy U too low. A formation energy has the Fermi level at the same method's conduction edge, counts N from ½N₂ and O from ½O₂ at rest, and has Kumagai and Oba's correction for a charge's images. A level (q/q′) is the Fermi level at which those charges' lowest forms tie. Unless they say otherwise, levels are counted from the same method's conduction edge in the perfect cell, with its atoms at rest, so a positive one is in the band. The valence edge is that cell's highest filled level, and a level under it means that the holes would rather be in the band. Two charges' forms may lie at different places, and what is calculated from both then includes the energy of that move. The edges are from a 2×2×2 mesh through Γ. Electrons that spread over more than a quarter of the atoms are the band's, and give no value. Atoms' charges and spins, lengths and harmonic wavenumbers are r²SCAN's, the last with all but the defect's own atoms held. A free energy adds the ideal gases, those atoms' modes and an O₂'s spin states, less the chosen O's three modes for each O of the film that those atoms include or replace, and no other change in the film's vibrations or edges. To see whether the glass itself had relaxed, each of r²SCAN's forms was undone and relaxed, which can miss a gain. A form one hop away wasn't, and may include one. It's the end of a hop that was recorded, and others may end lower. In, Ga and Zn count as bonded to O, F or N within 2.65, 2.35 and 2.5 Å, and to Cl within 0.35 more. Two anions are bonded within 2.1 Å, or 2.3 with Cl. A metal's count of O leaves out an added O₂. Its bond to O is broken or made if it passes that length by 0.15 Å on both sides. Coordinates are in Å from the middle of the defect's anions, or from the O that has most of a lone hole, as are a form's distances to the chosen site and to other forms. The film's change leaves out any atom that is added or taken out, with its bonds.", "film's_making": "The film is modelled by 7 cubic, periodic and stoichiometric cells of 168 atoms, with no surface and no hydrogen of their own. A learned potential cooled each from a melt, at 10 K/ps from 1,900 to 700 K, at no pressure. 1 more of this film's cells was dropped for beginning to crystallise. r²SCAN relaxed the cells to zero pressure, though a cube keeps a shear stress of about 1 GPa, and aged them: it put a vacancy (neutral, and +2) or a proton at each O, or a hydride beside each metal atom, relaxed, undid that and relaxed again, and kept any form that was over 0.04 eV lower with no O–O or metal–metal bond. A wider search can still find lower ones. A sputtered or ALD film isn't made so, and its structure may differ.", "known_errors": "At 30 sites of ten such defects in three compositions, r²SCAN's search was repeated with up to twice the starts and other random shakes. Of their 55 forms, 51 kept their energy within 0.05 eV. The other four differed by 0.3 to 0.5 eV (20 to 35% of r²SCAN's mean gap), two each way, so a search can miss a lower form. In cells four times as large, relaxed again in r²SCAN at the lower cutoff and with no new search, 55 formation energies moved by 0.13 eV, and 39 levels by 0.12 (root mean squares; both about 9% of that gap). Those of charged added O, of two holes and of two trapped electrons moved by up to 0.5. At the same structures, 16 r²SCAN levels differed in VASP by 0.04 eV, and 47 formation energies by 0.08 (root mean squares; 3 and 6% of that gap). From each method's conduction edge, 27 two-electron levels of added O, and of N, F or Cl in an O's place, lay on average 0.60 eV higher in r²SCAN than in the RPA with G₀W₀'s edge, and 0.42 higher in HSE06 (20 and 14% of G₀W₀'s gap). DD-PBE0's and HISS's differed from the RPA's by 2 and 4% of it (root mean squares).", "lab_check": "No energy or level of this defect in an amorphous film was compared with a measurement, so those and their trends with composition are unchecked. In crystals, the enthalpies of making Zn₃N₂, GaN and InN from their metals' oxides and N₂, with O₂ given off, were compared with measured ones, at 298 K and with r²SCAN's harmonic modes. HSE06's were 8% too low (0.39 eV for each N; a root mean square), which misses our bar of 0.2 eV, DD-PBE0's 8%, r²SCAN's 6% and HISS's 3%. HSE06's changes between metals were off by 22% of the measured changes, within our bar of 50%. In crystalline ZnO, the (0/−1) level's depth under the conduction edge was compared with a measured optical threshold. HSE06's was 45% too shallow (0.95 eV), which misses our bar of 0.3 eV, r²SCAN's 72%, DD-PBE0's 30% and HISS's 27%, though a threshold can overstate a level's depth. There HSE06 puts most of the neutral form's hole on N, as is observed. The level's change between oxides is unchecked. HSE06's gap of amorphous InGaZnO₄ is 21% under measured ones, and DD-PBE0's and HISS's are 8 to 9% over.", "cell": {"atoms": "In36 Ga12 Zn24 O96", "side_Å": 12.87, "film's_density_g/cm³": 6.19}, "site": "cell 2, site 148 (In2GaZn), an O that was chosen at random, apart from its cell's others", "that_O_in_the_perfect_film": {"its_metals_(and_how_many_O_each_has)": "Ga at 1.88 Å (4 O), Zn at 2.01 Å (4 O), In at 2.10 Å (6 O), In at 2.16 Å (6 O)", "Bader_charge_e": -1.29, "electron's_potential_energy_over_the_mean_at_O_eV": -0.68, "atoms_within_3.5_Å_of_it_xyz": "O 0.00 0.00 0.00; Ga 1.08 -1.38 0.70; Zn 1.40 1.43 -0.13; In -1.14 -1.22 -1.28; In -1.62 0.71 1.23; O -1.74 -1.54 1.45; O 2.69 -0.72 0.16; O 0.65 -2.71 -0.51; O -2.91 0.19 -0.52; O -0.26 0.93 2.84; O 0.24 2.85 -0.97; O -1.09 0.44 -2.81; O 0.93 -1.66 2.49; O 2.12 1.32 -1.97; O 2.29 1.56 1.63"}, "cell's_gap_eV": {"r²SCAN": 1.08, "HSE06": 2.16, "DD-PBE0": 2.94, "HISS": 3.06, "HSE06, relaxed": 2.2}, "calculated_static_permittivity_in_the_correction": 13.9, "charges": [{"charge": "+1", "starting_structures": "33", "it_is": "N bonded to an O", "bonds": ["O–N at 1.466 Å"], "its_anions": [{"atom": "O", "its_metals_(and_how_many_O_each_has)": "In at 2.10 Å (5 O)", "Bader_charge_e": -0.83}, {"atom": "N", "its_metals_(and_how_many_O_each_has)": "Ga at 1.92 Å (3 O), In at 2.16 Å (4 O), In at 2.24 Å (5 O)", "Bader_charge_e": -0.89}], "from_the_chosen_site_Å": 3.06, "film's_change": {"furthest_move": "O by 2.22 Å", "move_over_0.5_Å": "10 O, 1 Ga and 2 In", "bonds_broken": "9 In–O, 1 Ga–O and 3 Zn–O", "bonds_made": "4 In–O, 2 Ga–O and 1 Zn–O"}, "atoms_within_3.5_Å_xyz": "O 0.43 -0.17 -0.57; N -0.43 0.17 0.57; Ga 0.84 0.85 1.84; In -0.73 -1.76 1.48; In 2.30 0.78 -0.57; In -2.04 1.63 -0.01; O 1.66 2.25 0.97; O 2.29 -0.34 1.89; O 0.88 -2.93 0.53; O 1.67 1.21 -2.56; O -1.93 0.00 -2.67; O -3.42 0.00 -0.20; Zn -2.78 -1.31 -1.62", "its_own_atoms'_wavenumbers_cm⁻¹": [859, 615, 557, 436, 305, 202], "highest_filled_Kohn–Sham_level,_where_it's_over_the_valence_edge_and_lies_at_the_defect,_from_the_conduction_edge_eV": {"r²SCAN": -0.73, "HSE06": -1.69, "DD-PBE0": -2.47, "HISS": -2.58, "HSE06, relaxed": -1.68}, "formation_energy_eV": {"r²SCAN": 4.64, "HSE06": 4.39, "DD-PBE0": 4.74, "HISS": 4.75, "HSE06, relaxed": 4.46}, "of_which_the_images'_correction_in_r²SCAN_eV": 0.03, "to_add_for_a_free_energy_eV": {"against": "1 bar of N₂ and 0.2 bar of O₂"}}, {"charge": "0", "starting_structures": "7, of which 2 shared their charge with a band, or had no bond to hold it", "its_anions": [{"atom": "N", "its_metals_(and_how_many_O_each_has)": "Ga at 1.90 Å (3 O), Zn at 2.05 Å (3 O), In at 2.10 Å (4 O), In at 2.20 Å (5 O)", "Bader_charge_e": -1.25, "spin": 0.57}], "atoms_with_at_least_0.1_of_the_hole's_spin": [{"atom": "N", "its_metals_(and_how_many_O_each_has)": "Ga at 1.90 Å (3 O), Zn at 2.05 Å (3 O), In at 2.10 Å (4 O), In at 2.20 Å (5 O)", "Bader_charge_e": -1.25, "spin": 0.57, "is_the_defect's_own_atom": true}, {"atom": "O", "its_metals_(and_how_many_O_each_has)": "Ga at 1.83 Å (4 O), Zn at 1.96 Å (4 O), In at 2.29 Å (5 O)", "Bader_charge_e": -1.26, "spin": 0.15, "from_the_first_Å": 2.6, "is_the_defect's_own_atom": false}], "from_the_chosen_site_Å": 0.16, "film's_change": {"furthest_move": "O by 0.52 Å", "move_over_0.5_Å": "1 O", "bonds_broken": "1 In–O"}, "atoms_within_3.5_Å_xyz": "N 0.00 0.00 0.00; Ga 1.18 -1.33 0.67; Zn 1.41 1.50 -0.05; In -1.32 -0.95 -1.32; In -1.56 0.90 1.26; O -1.64 -1.39 1.46; O 2.82 -0.62 0.21; O -2.94 0.37 -0.50; O -0.21 1.02 2.90; O 0.29 2.94 -0.91; O 1.19 -2.83 -0.42; O 1.03 -1.56 2.49; O -1.10 0.64 -2.88; O 2.14 1.40 -1.89; O 2.34 1.66 1.68", "formation_energy_eV": {"r²SCAN": 4.57, "HSE06": 4.68, "DD-PBE0": 4.7, "HISS": 4.82, "HSE06, relaxed": 4.7}}, {"charge": "−1", "starting_structures": "25", "it_is": "a nitride ion", "its_anions": [{"atom": "N", "its_metals_(and_how_many_O_each_has)": "Ga at 1.86 Å (3 O), Zn at 1.96 Å (3 O), In at 2.05 Å (4 O), In at 2.12 Å (5 O)", "Bader_charge_e": -1.55}], "from_the_chosen_site_Å": 0.12, "film's_change": {"furthest_move": "O by 0.50 Å", "bonds_broken": "1 In–O"}, "atoms_within_3.5_Å_xyz": "N 0.00 0.00 0.00; Ga 1.12 -1.33 0.66; Zn 1.36 1.40 -0.15; In -1.24 -0.97 -1.32; In -1.53 0.73 1.27; O -1.86 -1.50 1.64; O 2.83 -0.72 0.25; O -2.98 0.29 -0.54; O -0.21 0.96 2.94; O 1.18 -2.86 -0.42; O 0.33 2.95 -1.00; O 0.98 -1.64 2.49; O -1.10 0.64 -2.92; O 2.19 1.38 -1.96; O 2.33 1.62 1.63", "its_own_atoms'_wavenumbers_cm⁻¹": [713, 625, 517], "highest_filled_Kohn–Sham_level,_where_it's_over_the_valence_edge_and_lies_at_the_defect,_from_the_conduction_edge_eV": {"r²SCAN": -0.77, "HSE06": -1.72, "DD-PBE0": -2.49, "HISS": -2.56, "HSE06, relaxed": -1.78}, "formation_energy_eV": {"r²SCAN": 3.86, "HSE06": 3.57, "DD-PBE0": 3.24, "HISS": 3.31, "HSE06, relaxed": 3.55}, "of_which_the_images'_correction_in_r²SCAN_eV": 0.1, "to_add_for_a_free_energy_eV": {"against": "1 bar of N₂ and 0.2 bar of O₂", "100 °C": -0.05}}], "between_the_charges'_forms_in_r²SCAN_Å": {"+1 and 0": 3.0, "+1 and −1": 3.0, "0 and −1": 0.0}, "levels_from_the_conduction_edge_eV": {"(+1/−1)": {"r²SCAN": -0.39, "HSE06": -0.41, "DD-PBE0": -0.75, "HISS": -0.72, "HSE06, relaxed": -0.45}, "(+1/0)": {"r²SCAN": -0.06, "HSE06": 0.29, "DD-PBE0": -0.04, "HISS": 0.07, "HSE06, relaxed": 0.25}, "(0/−1)": {"r²SCAN": -0.71, "HSE06": -1.11, "DD-PBE0": -1.46, "HISS": -1.51, "HSE06, relaxed": -1.15}}, "those_levels_over_the_valence_edge_eV": {"(+1/−1)": {"r²SCAN": 0.69, "HSE06": 1.75, "DD-PBE0": 2.2, "HISS": 2.34, "HSE06, relaxed": 1.75}, "(+1/0)": {"r²SCAN": 1.02, "HSE06": 2.45, "DD-PBE0": 2.9, "HISS": 3.13, "HSE06, relaxed": 2.45}, "(0/−1)": {"r²SCAN": 0.37, "HSE06": 1.05, "DD-PBE0": 1.49, "HISS": 1.55, "HSE06, relaxed": 1.05}}, "correlation_energy_U,_the_second_electron's_level_less_the_first's_eV": {"r²SCAN": -0.65, "HSE06": -1.4, "DD-PBE0": -1.42, "HISS": -1.58, "HSE06, relaxed": -1.4}, "stablest_of_these_charges_at_the_conduction_edge,_before_any_hop": {"r²SCAN": "−1", "HSE06": "−1", "DD-PBE0": "−1", "HISS": "−1", "HSE06, relaxed": "−1"}, "those_methods_agree_on_it": true, "note_on_the_runs": "A run of rough relaxations has up to four, with the time of all and the steps of the longest.", "run_times": ["rough r²SCAN relaxations of a search, in our DFT code, 32 runs (168 atoms): 76 to 1,119 s each on 4 vCPUs (AMD EPYC, Intel Xeon).", "relaxations with a learned potential, and not DFT, 2 runs (168 atoms): 6 to 8 s each on one shared H100.", "r²SCAN relaxation and single point, in our DFT code, 4 runs (168 atoms): 182 to 662 s each on 8 vCPUs (AMD EPYC, AMD EPYC 9755, Intel Xeon).", "single points in HSE06, DD-PBE0, HISS, with the search for lower states, in our DFT code, 3 runs (168 atoms): 43 to 95 s each on one H100.", "HSE06 relaxation and single point, in our DFT code, 3 runs (168 atoms): 23 to 50 s each on one H100.", "r²SCAN force constants by finite differences, in our DFT code, 3 runs (168 atoms): 235 to 763 s each on 8 vCPUs (AMD EPYC, AMD EPYC 9755, Intel Xeon).", "the molecule N₂ in each method, with its modes, in our DFT code (2 atoms): 130 s on 8 vCPUs (AMD EPYC).", "the molecule O₂ in each method, in our DFT code (2 atoms): 46 s on one H200.", "rough r²SCAN relaxations of a search, in our DFT code (168 atoms): 39 s on 8 vCPUs (AMD EPYC).", "single points in HSE06, DD-PBE0, HISS, with the search for lower states, in our DFT code (168 atoms): 58 s on one H200.", "HSE06 relaxation and single point, in our DFT code (168 atoms): 33 s on one H200.", "single points in r²SCAN, HSE06, DD-PBE0, HISS, with the search for lower states, in our DFT code (168 atoms): 122 s on one H200.", "single points in HSE06, with the search for lower states, in our DFT code (168 atoms): 47 s on one H200."]}